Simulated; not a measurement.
{"formula": "CaLa2RhO6", "space_group": "P2_1/c", "property": "electronic permittivity and Born charges", "method": {"name": "HSE06 perturbation theory, with the ions held, on the structure from r²SCAN, in its magnetic order", "program": "dft", "known_error": "In our tests of HSE06 on 15 magnetic insulators, beside four in which it gave no value or didn't finish, the electronic permittivity was typically 6% from the measured one, and no crystal's mean error was much over 10%, except in two compounds of Eu, whose values were 20 and 51% too high, but no tested crystal had a moment on a 4d or 5d metal."}, "notes": ["The indices and the reflectance, at normal incidence, hold well below the gap and above the vibrations, and the polarisability is by Clausius and Mossotti's relation. A single permittivity is a mean over directions, and the single index and the reflectance follow from the mean electronic permittivity. The principal indices are listed lowest first, and the birefringence is their spread.", "Tensors have x along a and y in the plane of a and b, and a Born tensor is that of the atom at its site's listed position, with a row for each direction of the field. An element's sites are numbered in the structure's order.", "The structure's stability wasn't tested in HSE06.", "The remaining notes are on the crystal's structure and ground state.", "r²SCAN can choose the wrong magnetic order, or give one to a crystal that really has none."], "caution": "Some of these results are doubtful; see the notes after them.", "structure": {"cell": {"a": 5.667, "b": 5.949, "c": 9.815, "beta": 124.4}, "sites": [["Ca", "2a", 0, 0, 0], ["La", "4e", 0.2678, 0.0577, 0.7502], ["Rh", "2d", 0.5, 0, 0.5], ["O", "4e", 0.1616, 0.0413, 0.2697], ["O", "4e", 0.2683, 0.6859, 0.0514], ["O", "4e", 0.3805, 0.214, 0.0638]], "relaxed_in": "r²SCAN", "starting_structure": "a calculated one from the Alexandria database"}, "values": {"electronic_permittivity": 4.91, "refractive_index": 2.21, "principal_refractive_indices": [2.199, 2.214, 2.232], "birefringence": 0.032, "reflectance_below_the_gap": 0.143, "electronic_polarisability_Å3_per_formula_unit": 18.4, "electronic_permittivity_tensor": [[4.97, 0, -0.03], [0, 4.84, 0], [-0.03, 0, 4.91]], "born_charges_e": [{"site": "Ca", "mean": 2.84, "tensor": [[2.77, -0.38, 0.43], [0.07, 2.89, 0.04], [-0.19, 0.28, 2.85]]}, {"site": "La", "mean": 4.17, "tensor": [[4.32, -0.44, -0.33], [-0.14, 4.24, 0.04], [0.15, 0.54, 3.94]]}, {"site": "Rh", "mean": 3.76, "tensor": [[3.97, 0.67, 0.4], [0.4, 3.19, -0.58], [-0.01, -0.28, 4.12]]}, {"site": "O1", "mean": -2.56, "tensor": [[-2.57, -0.41, -0.66], [-0.44, -1.91, 0.43], [-0.65, 0.3, -3.2]]}, {"site": "O2", "mean": -2.5, "tensor": [[-3.0, 0.62, 0.24], [0.62, -2.32, -0.15], [0.3, -0.1, -2.18]]}, {"site": "O3", "mean": -2.4, "tensor": [[-2.12, -0.29, 0.33], [-0.29, -3.05, 0.61], [0.3, 0.56, -2.05]]}]}, "ground_state": {"method": "r²SCAN", "program": "dft", "energy_above_hull_meV_per_atom": 2, "magnetic_order": "ferromagnetic"}, "notes_on_the_results": {"notes": ["Where the gap without exact exchange is narrow or closed, as it is here, HSE06's electronic permittivity can be far off.", "The remaining notes are on the crystal's structure and ground state.", "Without a U, the gap in r²SCAN of a compound with moments on an open d shell can be several times too narrow.", "The ground state leaves out spin–orbit coupling, which is strong on Rh, and can change or remove the moments, and with them the order and any gap."]}, "run_times": {"this_property": ["HSE06 single point (20 atoms, 36 k-points, spin-polarised): 67 s on 16 vCPUs (Intel Xeon).", "HSE06 DFPT permittivity and Born charges with their ground state (20 atoms, 36 k-points, further k-points of its own for the field's response, spin-polarised): 6.2 min on 32 vCPUs (AMD EPYC).", "Together these used 3.6 vCPU-hours."]}}